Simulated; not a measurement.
{"formula": "Mn2Br3F", "space_group": "C2/m", "property": "band gap", "method": {"name": "HSE06, without phonons or spin–orbit coupling", "program": "dft"}, "notes": ["Excitations within a partly filled d shell can absorb light far below this gap.", "Coordinates of k are in the reciprocal axes of the conventional cell.", "The remaining notes are on the crystal's structure and ground state.", "r²SCAN+U+rVV10 can choose the wrong magnetic order, or give one to a crystal that really has none."], "structure": {"cell": {"a": 16.875, "b": 3.739, "c": 12.068, "beta": 124.49}, "sites": [["Mn", "4i", 0.2177, 0, 0.0996], ["Mn", "4i", 0.2781, 0, 0.6516], ["Br", "4i", 0.0996, 0, 0.1809], ["Br", "4i", 0.3519, 0, 0.5035], ["Br", "4i", 0.373, 0, 0.099], ["F", "4i", 0.235, 0, 0.7849]], "relaxed_in": "r²SCAN+U+rVV10 (U = 1.7 eV on Mn)", "starting_structure": "a calculated one from the Alexandria database"}, "values": {"band_gap_eV": 4.36, "gap_type": "direct", "valence_top_at": "Γ", "conduction_bottom_at": "Γ", "least_direct_gap_eV": 4.36, "sizes_of_the_largest_moments_within_atomic_spheres_μB": {"Mn": 4.28}}, "ground_state": {"method": "r²SCAN+U+rVV10", "program": "dft", "energy_above_hull_meV_per_atom": 47, "band_gap_eV": 3.69, "magnetic_order": "antiferromagnetic"}, "notes_on_the_results": {"notes": ["The valence bands are as high at the zone-boundary point k = (1, 0, −0.5), to within 0.01 eV."], "on_the_method": {"known_error": "We have no test on such salts of divalent manganese, and in our tests on ten ionic halides without moments, to which it gave 4 to 6 eV, HSE06 was 1.1 to 2.6 eV narrower than the measured band gap."}}, "run_times": {"this_property": ["HSE06 single point with band energies (12 atoms, 24 k-points, bands at 4 k-points, spin-polarised): 28 s on 16 vCPUs (AMD EPYC)."]}}